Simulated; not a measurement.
{"formula": "SrCo2(PO4)2", "space_group": "P-1", "property": "pair of antisites", "of": {"defect": "Co and Sr on each other's sites", "charge": 0}, "method": {"name": "r²SCAN+U (U = 2.3 eV on Co) supercell, relaxed in a fixed cell", "program": "dft", "known_error": "It wasn't checked against measurement; in our tests larger cells changed it by up to 0.52 eV, and may change it by more where the two atoms aren't neighbours or leave their sites."}, "notes": ["Two nearby atoms of unlike elements, from among Co and Sr, were exchanged in a ferrimagnetic supercell of 104 atoms that repeats every 10.2 Å, and all atoms were relaxed in the fixed cell.", "Only the neutral defect was calculated, though in a crystal with a gap a charged one may cost less.", "An element's sites are numbered in the order in which the structure lists them.", "The remaining notes are on the crystal's structure and ground state.", "In our tests on oxides, the gap in r²SCAN with a U missed measured ones by 0.5 eV on average, and was about as often too wide as too narrow.", "r²SCAN+U can choose the wrong magnetic order, or give one to a crystal that really has none."], "caution": "Some of these results are doubtful; see the notes after them.", "structure": {"cell": {"a": 5.02, "b": 8.661, "c": 9.294, "alpha": 114.27, "beta": 102.92, "gamma": 92.97}, "sites": [["Sr", "2i", 0.225, 0.2336, 0.0531], ["Co", "2i", 0.1592, 0.4174, 0.706], ["Co", "2i", 0.3845, 0.1082, 0.4145], ["P", "2i", 0.106, 0.7805, 0.6894], ["P", "2i", 0.3066, 0.7081, 0.187], ["O", "2i", 0.0088, 0.3347, 0.8414], ["O", "2i", 0.0092, 0.6196, 0.7066], ["O", "2i", 0.0267, 0.9355, 0.8186], ["O", "2i", 0.0695, 0.2313, 0.4783], ["O", "2i", 0.3553, 0.7538, 0.0535], ["O", "2i", 0.4165, 0.7958, 0.6992], ["O", "2i", 0.423, 0.8662, 0.3588], ["O", "2i", 0.4406, 0.5568, 0.2007]], "relaxed_in": "r²SCAN+U (U = 2.3 eV on Co)", "starting_structure": "a calculated one from the Materials Project"}, "values": {"energy_to_exchange_two_nearby_atoms_eV": 2.11}, "ground_state": {"method": "r²SCAN+U", "program": "dft", "energy_above_hull_meV_per_atom": 0, "magnetic_order": "ferrimagnetic"}, "notes_on_the_results": {"notes": ["The cheapest pair is Co2–Sr (3.87 Å), whose exchange takes 2.11 eV.", "The mean distance to the atoms that were nearest to each site goes from 2.00 to 2.43 Å with Sr on Co2's site (4 O) and from 2.60 to 2.48 Å with Co on Sr's site (7 O, which end at 2.07 to 3.47 Å). Those atoms are each site's nearest before the swap, and needn't be so afterwards. The distances that shorten by 0.4 Å or more, to under 3.6 Å, are 1 O–Sr from 3.46 to 2.65 Å, 3 Co–O from 2.55 to 2.09 Å, 1 Co–O from 2.70 to 2.16 Å, 1 O–Sr from 3.39 to 2.94 Å, 1 Co–Co from 3.75 to 3.32 Å, 2 Co–P from 3.74 to 3.29 Å and 6 more, which may include new bonds. In all, 1 Co and 2 O move by 0.6 to 0.7 Å.", "The exchanged atoms' moments: Co −2.6 μB, against −2.5 on its own site. Each is counted in a sphere whose size follows the atom's shortest bond, so part of a change can come from that. The crystal's gap in r²SCAN+U is 3.69 eV, and the swap leaves 2.0 empty states in it, about 3.3 eV above the valence band. Further empty levels lie down to about 0.2 eV under the conduction band.", "With a U, electrons can settle in several states. Those beside the swap weren't fully searched, and no start moved an electron between atoms, so a lower state may have been missed.", "A learned potential (PET-OMat) gave DFT its first guesses, and found no other low minimum by pushing the atoms around this pair, leaving aside any in which it goes back. Also relaxed: Co2–Sr (4.42 Å), 0.25 eV higher; Co1–Sr (3.85 Å), 0.32 eV higher; Co1–Sr (4.10 Å), 0.44 eV higher; Co1–Sr (3.75 Å), 0.60 eV higher.", "The remaining notes are on the crystal's structure and ground state.", "Its opposed Co moments are equal, as in an antiferromagnet, and it counts as ferrimagnetic only because no symmetry relates their sites."]}, "run_times": {"this_property": ["The learned potential PET-OMat, relaxations of a supercell with an antisite pair (104 atoms, 5 defect positions): 4.4 min on 16 vCPUs (AMD EPYC).", "r²SCAN+U relaxation in a fixed cell, 8 runs (104 atoms, 4 k-points, spin-polarised): from 2.1 min (4 steps) to 6.5 min (9 steps) on 16 vCPUs (Intel Xeon), summing to 26 min.", "r²SCAN+U single point, 8 runs (spin-polarised): from 17 s (26 atoms, 16 k-points) to 3.5 min (104 atoms, 12 k-points) on 16 vCPUs (Intel Xeon), summing to 12 min.", "Together these used 11 vCPU-hours.", "Its runs, timed or not, include those on the perfect crystal."]}}